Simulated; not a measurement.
{"material": "amorphous Al₅₄Ti₄₆ oxide", "nominal_atomic_percent": {"Al": 19.78, "O": 63.37, "Ti": 16.85}, "how_its_cells_were_made": "The learned potential PET-MAD-S 1.6 cooled 6 melts of about 101 atoms (starting temperature 3000 to 3500 K) at 67 to 76 K/ps, with its pressure corrected to DFT's, to 45% of their starting temperature, and then to 300 K in a few ps. VASP, in r²SCAN+rVV10 without spin, then relaxed each glass's atoms and volume at 0 K. Springs kept the hot anions from pairing. So fast a quench leaves more disorder than a real glass has, and the composition may really crystallise or unmix.", "cell": "Number 2 of 6. One cell's values scatter about the glass's.", "atoms_in_the_cell": {"Al": 20, "O": 64, "Ti": 17}, "structure": {"method": "A learned potential's quench, last relaxed in r²SCAN+rVV10 by our DFT code.", "cubic_cell_side_angstrom": 10.255, "positions_angstrom": {"Al": [[8.12, 5.55, 4.55], [8.75, 6.2, 1.5], [7.08, 8.31, 1.03], [2.83, 4.71, 5.69], [9.03, 9.89, 9.52], [7.13, 2.4, 3.89], [0.09, 5.45, 6.99], [3.89, 7.72, 4.8], [10.15, 1.72, 1.7], [7.27, 1.21, 1.02], [5.18, 5.95, 7.11], [2.02, 10.01, 6.0], [2.5, 3.35, 7.94], [8.71, 9.3, 2.84], [2.59, 6.67, 2.22], [0.03, 7.65, 8.47], [3.55, 0.24, 8.34], [5.45, 10.04, 3.23], [5.4, 6.4, 0.03], [1.93, 8.87, 10.21]], "O": [[0.26, 9.01, 9.71], [8.77, 7.98, 1.56], [6.85, 6.35, 1.24], [6.0, 8.04, 9.92], [2.37, 8.6, 4.9], [4.16, 4.23, 4.61], [9.01, 5.27, 3.03], [0.89, 3.1, 8.66], [9.98, 5.83, 8.69], [0.15, 9.05, 3.38], [2.33, 4.88, 2.31], [4.58, 6.7, 8.6], [3.72, 10.03, 2.79], [2.08, 9.83, 7.73], [0.17, 9.57, 5.87], [1.88, 7.4, 9.1], [0.07, 1.83, 6.43], [3.78, 0.48, 6.12], [7.17, 9.69, 6.56], [2.48, 2.95, 6.19], [5.61, 0.78, 1.65], [8.93, 0.42, 7.91], [5.89, 1.16, 4.31], [5.22, 9.91, 8.02], [3.73, 6.24, 0.67], [5.69, 4.68, 9.78], [8.55, 4.71, 0.38], [0.33, 7.19, 6.69], [9.55, 1.36, 10.14], [4.34, 2.57, 0.18], [6.04, 2.2, 7.14], [6.37, 7.39, 6.88], [2.37, 4.45, 9.89], [8.73, 0.68, 2.16], [5.29, 4.37, 2.07], [8.77, 7.27, 4.78], [8.1, 2.0, 5.34], [7.37, 2.72, 2.16], [1.84, 5.11, 7.26], [6.52, 6.48, 4.46], [2.12, 8.28, 1.63], [3.13, 2.51, 2.23], [7.49, 9.92, 0.11], [5.26, 8.9, 4.8], [9.01, 4.83, 5.97], [0.39, 3.37, 1.21], [1.35, 0.65, 1.7], [8.17, 9.67, 4.51], [1.19, 6.65, 3.66], [3.22, 10.13, 10.1], [1.76, 0.82, 4.49], [3.65, 2.01, 8.31], [6.44, 4.76, 7.09], [6.8, 2.47, 9.98], [0.34, 5.94, 1.13], [1.28, 4.41, 4.71], [8.5, 3.3, 8.07], [0.1, 2.68, 3.41], [4.04, 6.78, 3.31], [8.48, 8.27, 8.56], [6.93, 4.08, 4.47], [6.75, 8.94, 2.66], [3.87, 6.36, 5.95], [4.06, 4.39, 7.84]], "Ti": [[3.58, 3.96, 1.23], [5.25, 5.22, 3.72], [1.11, 2.44, 5.05], [0.24, 4.64, 10.15], [1.84, 9.77, 2.97], [6.91, 4.0, 0.81], [5.5, 0.61, 6.21], [8.94, 0.35, 6.02], [9.73, 2.06, 8.37], [6.65, 8.63, 8.21], [7.56, 3.52, 6.53], [5.24, 3.04, 8.71], [0.38, 7.78, 4.83], [3.81, 1.09, 1.29], [7.08, 8.23, 5.15], [0.57, 4.53, 2.93], [2.95, 5.96, 8.97]]}}, "density": {"method": "The volume that VASP's r²SCAN+rVV10 gave after the learned potential's quench.", "known_error": "It was 4% from the measured density (root mean square) in 45 oxide glasses and dense films.", "g_per_cm3": 3.66}, "thermal_conductivity": {"method": "Calculated by the harmonic theory of Allen and Feldman, in r²SCAN+rVV10 without spin, by our plane-wave PAW DFT code. That relaxed the cell's atoms again at its volume, to 0.003 eV/Å, and found its force constants by perturbation theory, at 500 eV and Γ. They were interpolated to 4×4×4 wavevectors, with the long-ranged forces of the Born charges. A mode's diffusivity sums its couplings to the others by the heat flux, and we gave that sum's delta function a Gaussian's standard deviation of 1.4 meV, which is four spacings of the lower half of the modes. The modes have Bose–Einstein statistics, and the structure is frozen at every temperature. Anharmonicity, the long free paths of sound waves, any electrons' heat and a film's interfaces are left out.", "known_error": "It usually reads low, and it failed its check on films. For about 55 bulk oxide glasses at room temperature, it gave a median 0.8 of the measured value, and 0.65 to 1.1 for eight in ten. About a quarter of those were measured as diffusivities, which we multiplied by our own heat capacities. For 19 oxide and nitride films the median was 0.8 too, but that range was 0.5 to 1.6, and it predicted the changes between one laboratory's films no better than assuming none. In–Zn and In–Ga–Zn oxides read 0.45 to 0.75, and no oxide of Hf or Zr could be checked. Other temperatures are nearly unchecked, and the cold values can be much lower still, as Si₃N₄'s was at 100 K.", "cautions": ["Some of these results are doubtful; see the notes after them."], "at_300_k_w_per_m_k": 1.46, "along_x_y_and_z_at_300_k_w_per_m_k": [1.45, 1.52, 1.42], "by_temperature_w_per_m_k": {"100 K": 0.579, "150 K": 0.907, "200 K": 1.15, "250 K": 1.33, "300 K": 1.46, "400 K": 1.63, "500 K": 1.72, "600 K": 1.77}, "notes_on_the_results": {"cautions": ["In this cell, some interpolated modes away from Γ are imaginary, and are left out."]}}, "dielectric_response": {"method": "Perturbation theory in r²SCAN+rVV10 by our DFT code, on a shifted 2×2×2 mesh, with the ions' part from the harmonic modes at Γ. One soft mode can dominate that part in a cell.", "known_error": "These weren't themselves checked against measurements. In 356 oxide cells both constants were a median 2% above those of a method in VASP, whose static constant erred by about 25% against measured oxides. That one was 1.6 to 1.8 times too high for five of nine films with much La or Zr, and only 0.4 to 0.6 of the four highest measured constants, those of Nb₂O₅, SrTa₂O₆, LaLuO₃ and a bismuth borate.", "electronic_dielectric_constant": 4.23, "static_dielectric_constant": 21.1, "mean_born_charges_e": {"Al": 3.13, "O": -2.23, "Ti": 4.71}}, "run_times": ["r²SCAN+rVV10 relaxation, perturbation theory with a field and Allen–Feldman sums in our DFT code (101 atoms): 424 s on 16 vCPUs (AMD EPYC)."]}